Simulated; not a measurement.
{"fragment": "O", "formula": "O", "covered_by": "O*, 20 in the cell, or 14.8 a nm²", "face": "Mo₃Si(110)", "about": "Part of a network of reactions for the thermal atomic layer deposition of Mo3Si on itself. The slab was cut from the crystal at rev-vdW-DF2's lattice (a = 4.891 Å), and is 6.7 Å thick, with its lowest 44% of atoms held and Si outermost. In rev-vdW-DF2 it had the lowest surface energy of 15 endings of 5 low-index faces that aren't polar, each in its smallest cell, at chemical potentials midway between those of the film's equilibria with its two neighbouring solids. In rev-vdW-DF2's tests of this slab with Cl, CO and an adatom, a finer k-mesh than the energies' moved an energy of adsorption by up to 0.008 eV (0.5%), a wider cell (where the site was the same) by 0.005 eV (0.3%), and more held layers by 0.05 eV (3.1%), where the percentages are of those energies' mean size.", "method": "Plane-wave PAW DFT in our DFT code. rev-vdW-DF2 made the structures and vibrations, from starts that learned potentials proposed, and r²SCAN+rVV10, optB88-vdW and RPBE are single points on those structures. optB88-vdW is close kin to rev-vdW-DF2, so their agreement shows little. RPBE has no dispersion, so it binds large fragments too weakly, to the slab and to each other. A star marks what is adsorbed. Energies are electronic, with no zero-point energy unless they say so. PET-MAD ran with D3 dispersion. The slab is Mo48Si24, with its lowest 32 atoms held, in a cell of 1.35 nm² by 22.5 Å, with a dipole correction. Its k-mesh is 2×2 shifted for structures and 3×3 shifted for energies, which are extrapolated from a Gaussian smearing of 0.2 eV. Each energy had a search for lower electronic states. rev-vdW-DF2's also tested for a magnet, and the other methods have spin only where it found one. In a bond or a structure the slab's atoms are marked (s) and the layer's (l), and z is from the slab's highest atom under the layer alone. Atoms count as bonded within 1.22 times the sum of their covalent radii plus 0.1 Å, and hollows of different stacking aren't told apart. Wavenumbers are with the slab held still, so by the reduced mass the stretch of a bond to one of its atoms is too low, by up to about half where that atom is much the lighter. The layer is held still too, so the stretch of a heavy atom's bond to one of its light atoms can be several times too low. The layer's copies are spectators, and whatever the equation names is added to them. Every structure has that same count, which stay whole on the slab but are arranged anew, and its energy is taken against the layer alone, as its own search arranged it, which needn't be the lowest way. What is added can squeeze the spectators into the rest of a small cell, which can cost more than on a wide face at this coverage. Only a metal atom that is added, bare or in a complex, may bond to spectators, and not if one of its ligands is their like. Any other bond to one counts as another species, and so as another step. Whether such a layer would form, or last at a process's temperature, isn't tested here.", "the_layer_alone_in_rev-vdW-DF2": {"copies_by_their_bonds": {"O to 2 Mo and 1 Si": 14, "O to 1 Mo and 1 Si": 4, "O to 2 Si": 2}, "it_rebuilds_the_face": "It moves atoms of the slab by up to about 1.1 Å."}, "known_errors": ["Against 9 binding energies of H, O and small molecules on Ru, Rh and Ir, derived from measurements, the mean absolute error was 0.33 eV (29% of the mean size) in rev-vdW-DF2, 0.49 (43%) in r²SCAN+rVV10, 0.33 (29%) in optB88-vdW and 0.29 (25%) in RPBE. In rev-vdW-DF2, all of them were too strong. RPBE's error is mostly that of NH₃ and two alkanes, which it binds too weakly or not at all. In rev-vdW-DF2, 7 differences between them of over 0.2 eV (0.61 on average) were 25% off, and 100% had the right sign. So rev-vdW-DF2 missed our pass mark (0.2 eV and 25%, with differences under 50% off and 85% right in sign). Trends between faces are barely tested. No measured case had a halogen, a precursor or a large ligand, or was on Mo or a compound.", "That check is of clean faces. Among spectators only two values were checked, water's binding among O on Ru and CO's barrier to burning among O on Rh (with 0.44 of a layer, against the measured 0.5), and the mean absolute error was 0.18 eV (20% of the mean size) in rev-vdW-DF2, 0.33 (37%) in r²SCAN+rVV10, 0.18 (21%) in optB88-vdW and 0.27 (30%) in RPBE. These are too few for a pass.", "A lower arrangement may exist. A fragment that is no step's reactant has seldom had such a start.", "Of 161 random states and tops on covered faces, a search twice as long from another seed found one lower by over 0.1 eV for 29 (18%), by 1.12 eV at most, and only a higher one for 25. It found one for 1 of the 2 that had none.", "In 14 random cases with no spin in the narrower cells, VASP's r²SCAN+rVV10 gave the saddles' heights over their two ends within 0.008 eV of this program's on average (1.0% of their mean size), and 0.04 eV at worst."], "search": "The learned potential PET-MAD relaxed 120 starts, and then 64 changes to the lowest. Some were set aside, as one of the slab's atoms left its site (13 starts); it bonded to a spectator (6 starts); two spectators came within bonding distance (4 starts). Another learned potential relaxed the lowest again. DFT relaxed 3 of the proposed structures.", "reaction": "H2O(g) → O* + H2(g)", "its_energy_eV": {"covered": {"rev-vdW-DF2": -0.59, "r²SCAN+rVV10": -0.68, "optB88-vdW": -0.81, "RPBE": 0.0, "range": "0.81 eV, 156% of their mean size (0.22 eV without RPBE)", "signs": "too near zero to tell"}, "clean": {"rev-vdW-DF2": -0.66, "r²SCAN+rVV10": -0.6, "optB88-vdW": -0.76, "RPBE": -0.25}}, "rise_from_the_clean_face_eV": {"rev-vdW-DF2": 0.07, "r²SCAN+rVV10": -0.07, "optB88-vdW": -0.05, "RPBE": 0.26, "range": "0.33 eV, 293% of their mean size (0.14 eV without RPBE)", "signs": "differ"}, "in_rev-vdW-DF2": {"bonded": "O to 1 Mo and 1 Si", "bonded_on_the_clean_face": "O to 2 Mo and 1 Si", "bonds_to_the_slab_Å": {"O1–Si(s)": [1.6], "O1–Mo(s)": [2.1]}, "bader_charge_e": -1.37, "work_function_eV": {"the_layer_alone": 6.33, "with_it": 6.36}, "wavenumbers_cm-1": "280 381 784", "to_the_nearest_spectators_Å": ["O1–O(l) 2.50", "O1–O(l) 2.63", "O1–O(l) 2.66"], "structure_Å": "O1 0.00 0.00 0.60; Mo(s) 0.58 -1.12 -1.07; Si(s) -1.14 1.11 0.40; O(l) -0.90 1.36 -1.29; O(l) 2.43 -0.68 -0.17; O(l) -2.62 0.40 0.33"}, "notes_on_the_results": {"doubts": ["O*, with the layer, moves an atom of the slab by about 1.22 Å, so it doesn't simply lie on the face as that was cut."]}, "run_times": ["a search for a fragment's layers with the learned potential PET-MAD (104 atoms): 3,660 s on 16 vCPUs (AMD EPYC).", "anneals by molecular dynamics, and relaxations with a learned potential, and not DFT (92 atoms): 104 s on one shared H100.", "relaxations with a learned potential, and not DFT, 2 runs (92 to 93 atoms): 2 s each on one shared H100.", "rev-vdW-DF2 relaxation of a slab in our DFT code, 8 runs (92 to 93 atoms): 67 to 453 s each on 16 vCPUs (AMD EPYC, Intel Xeon).", "rev-vdW-DF2 single point on a slab in our DFT code, with a search for lower electronic states, 3 runs (92 to 93 atoms): 190 to 631 s each on 16 vCPUs (AMD EPYC, Intel Xeon).", "a search for a fragment's poses with the learned potential PET-MAD (73 atoms): 76 s on 16 vCPUs (AMD EPYC).", "a search for a fragment's poses among spectators with the learned potential PET-MAD (93 atoms): 744 s on 16 vCPUs (Intel Xeon).", "r²SCAN+rVV10 single point on a slab in our DFT code, with a search for lower electronic states, 2 runs (92 to 93 atoms): 205 to 307 s each on 16 vCPUs (AMD EPYC, Intel Xeon).", "optB88-vdW single point on a slab in our DFT code, with a search for lower electronic states, 2 runs (92 to 93 atoms): 81 to 193 s each on 16 vCPUs (AMD EPYC, Intel Xeon).", "RPBE single point on a slab in our DFT code, with a search for lower electronic states, 2 runs (92 to 93 atoms): 69 to 86 s each on 16 vCPUs (AMD EPYC, Intel Xeon).", "rev-vdW-DF2 force constants of an adsorbate by finite differences in our DFT code (93 atoms): 231 s on 16 vCPUs (Intel Xeon)."]}